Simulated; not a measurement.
{"formula": "PdAu3", "space_group": "Pm-3m", "property": "relaxed structure and ground state", "method": {"name": "vdW-DF-cx", "program": "VASP 6.6.1", "in_general": "The crystal is relaxed with density functional theory in VASP, a plane-wave PAW code, using vdW-DF-cx, a nonlocal van der Waals functional, with spin. DFT starts from a learned potential's guess (PET-MAD or PET-OMat) where that lies near the starting structure, and from the starting structure too where the guess goes far. A few collinear magnetic orders are tried wherever a moment survives, and the relaxation keeps the starting symmetry unless such an order lowers it. All this is at 0 K, for perfectly ordered crystals, without zero-point energy, spin–orbit coupling or a Hubbard U. VASP gives the energies, forces and stresses, and our own optimiser moves the atoms and the cell, with the stress corrected for the finite cutoff.", "caveats": ["It usually exists as a random alloy. This is an ordered model of it, of the Cu₃Au type."]}, "values": {"volume_Å3_per_atom": 16.46, "density_g_per_cm3": 17.59, "formation_energy_eV_per_atom": -0.075, "band_gap_eV": 0.0, "magnetic_order": "none"}, "structure": {"cell": {"a": 4.038}, "sites": [["Pd", "1a", 0, 0, 0], ["Au", "3c", 0, 0.5, 0.5]], "relaxed_in": "vdW-DF-cx", "starting_structure": "a calculated one from the Materials Project", "before_relaxation": {"space_group": "Pm-3m", "cell": {"a": 4.071}, "sites": [["Pd", "1a", 0, 0, 0], ["Au", "3c", 0, 0.5, 0.5]]}}, "notes_on_the_results": {"notes": ["Relaxed PdAu₃: space group Pm-3m, 4 atoms in the primitive cell, 16.46 Å³ per atom, 17.59 g/cm³", "Neighbours: Pd has 12 Au at 2.86 Å [cuboctahedron]. Au has 4 Pd at 2.86 Å and 8 Au at 2.86 Å [cuboctahedron].", "Formation energy: −0.075 eV per atom, from fcc Pd (space group Fm-3m) and fcc Au (space group Fm-3m).", "Magnetism: no moments. No lower state came from starting with parallel spins.", "Band gap (vdW-DF-cx): none, so it is a metal. The density of states at the Fermi level, averaged over about 0.1 eV, is 0.34 per eV per atom."]}, "run_times": {"this_calculation": ["The learned potential PET-MAD, first guess at the structure, which DFT may not use (4 atoms): 17 s on 4 vCPUs (AMD EPYC).", "VASP, vdW-DF-cx single point, 3 runs (4 atoms, light settings): from 22 s (500 k-points) to 39 s (500 k-points, spin-polarised) on 16 vCPUs (AMD EPYC), summing to 86 s.", "The learned potential PET-OMat, finite-difference Hessian to precondition DFT's relaxation, 2 runs (4 atoms): 7 to 8 s each on 4 vCPUs (AMD EPYC).", "VASP, vdW-DF-cx relaxation, 2 runs (4 atoms): 89 s (250 k-points, 4 steps) and 1.9 min (13×13×13 k-mesh, 3 steps) on 16 vCPUs (AMD EPYC).", "VASP, vdW-DF-cx single point with band energies (4 atoms, 686 k-points, bands at 78 k-points): 57 s on 16 vCPUs (Intel Xeon).", "Together these used 95 vCPU-minutes."]}}